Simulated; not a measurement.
{"property": "capture of carriers at a defect's level", "host": "wurtzite AlN", "formula": "AlN", "space_group": "P6_3mc", "defect": "an interstitial N next to an interstitial N", "symbol": "N_i–N_i", "level": "(-1/-2)", "method": "Every value is calculated by DFT, and not measured, in our plane-wave PAW DFT code. Each is under its method's name: the screened hybrid HSE06; DD-r²SCAN, which is r²SCAN with a share of 1/ε∞ = 0.236 of unscreened exact exchange; the middle-range hybrid HISS; or plain r²SCAN, whose gap is too narrow. The cell has 160 sites, on r²SCAN's lattice, with one mean-value k-point and smooth cutoffs centred on 480 eV (HSE06 and HISS) and 510 eV (DD-r²SCAN and r²SCAN). Each charge's start came from a search of many sites, shapes and spins in r²SCAN and HSE06, on an earlier build. HSE06 relaxed those starts. To find two states that a downhill path joins, one charge's structure is then given the other charge and relaxed. Each method relaxed both states at those spins, and followed each along the line through the minima, with closed shells kept unpolarised. Lower electronic states were searched for at both minima's structures, and not at the other points. The points take a looser SCF tolerance than the default, which moved a test's energy by under 0.2 meV. Where the carrier leaves its orbital on the defect, the difference of the two curves is extended as a straight line. Levels have Kumagai and Oba's correction (Phys. Rev. B 89, 195205), and count from that method's own band edges. The ions beyond the cell are added, as a second vibration that a point charge displaces, to the relaxation energies, Huang–Rhys factors, light, barriers and cross-sections. Cross-sections follow Alkauskas, Yan and Van de Walle (Phys. Rev. B 90, 075202), on each method's anharmonic curves. All take HSE06's electron–phonon coupling with the bands within 26 meV of the edge, uncorrected for the cell's charge, and a point charge's Sommerfeld factor at HSE06's harmonic mean mass. That analysis is by our own code. There is no spin–orbit coupling, dispersion term, vibrational entropy or narrowing of the gap by vibrations.", "lab_check": {"result": "This kind missed most of the marks that were set before it was compared with measurements. Only its levels passed. The figures are HSE06's, mostly for Si, Ge and GaN, and no gate oxide or silicon nitride was checked.", "levels": "Passed in HSE06 and DD-r²SCAN, and missed in the other two. 55 of 57 were found, and missed by 0.13 eV on average (10% of the gap), and by up to 0.67. DD-r²SCAN's missed by 0.13, HISS's by 0.18 and r²SCAN's by 0.28. Differences within a host missed by 0.14 eV, which is 90% of their mean size, though those over 0.2 eV had the right sign in 93% of pairs. The only three in oxides (Ga₂O₃ and ZnO) were all about 0.4 eV too shallow (34 to 71% of their depth). HSE06's gaps of GaN and AlN are 8% too narrow, and the other hybrids' 5 to 16% too wide. Oxides' gaps may be further off.", "relaxation_energies": "Missed. 20 were too large by 0.17 eV on average (53% of the measured mean), as an offset and not a factor, and the other hybrids' were larger still. In GaN about 0.07 eV of that comes from how the measured ones are defined. Changes within a host were good to 28%, and those over 0.1 eV had the right sign in 96% of pairs. Ten phonon energies were 37% too low, largely as they leave out the ions beyond the cell.", "light": "Missed. All 16 energies were too low, by 0.45 eV on average (17%; DD-r²SCAN's missed by 12% and HISS's by 11%) and by up to 1.3 in ZnO, though changes over 0.2 eV within a host all had the right sign. Ten widths in GaN were within 11% on average, but their order was unreliable.", "cross_sections": "Missed badly. 30 of 44 got a value. The 16 that release under three times their relaxation energy were off by a median factor of 10, and by up to 10⁵. The other 14 were off by a median factor of about 6,000, and by up to 10¹⁰ or more, nearly all too low, as were all 7 at attractive centres.", "barriers": "Missed. The cross-sections' own had a value for only 11, which missed by 0.02 eV on average, or as much as their size. Of the 16 classical barriers on the curves, 8 were under 0.1 eV, and the rest were 0.12 to 2.3 eV. So a high barrier or a small cross-section here doesn't show that the real capture is slow."}, "known_error": "A random sample, of 69 levels of 25 defects, was repeated in HSE06 in a cell about twice as large, at one k-point. In gaps over 2 eV the levels moved by 0.3% of the gap on average, the relaxation energies by 1.5% of their mean and the barriers by 5% of theirs. In narrower gaps those were 1.3%, 7% and 27%, the last mostly in a few cases. Cross-sections typically moved under twofold, but at worst by over 10⁵ (in Ge). By the later, fuller set of those repeats, about one in nine distances between the minima, and one in seven Huang–Rhys factors, moved by 10% or more. Searching 26 crossings in all coordinates changed their barriers by about 20% of their mean, and lowered 5 by over 0.1 eV. In a small cell, VASP's HSE06 repeated 172 sums of the two relaxation energies to 0.3% of their mean in the wider gaps, and to 0.5% in the narrower. In one more it ended in another electronic state, and was 55% higher. A barrier that rests on an extended curve is rough. Searching 61 defects again, with three times the random moves, found a lower state at 7 of their 183 stable charges (4%).", "definitions": "Q is the mass-weighted distance along the straight line from the higher charge's minimum (x = 0) to the lower's (x = 1). A charge's relaxation energy is its energy at the other's structure above its own minimum. Its phonon energy is from the cell's curvature along Q about that minimum, and its Huang–Rhys factor counts the phonons in its relaxation. A barrier on the curves is the least classical energy at which the two states meet, with the carrier at its band's edge. Tunnelling or a crossing off the line can make a real activation energy far lower, and a repulsive centre's field adds to it. Marcus's is (released − λ)²/4λ, for the mean relaxation energy λ, where the two are within twofold. A capture is inverted if it releases more than the final charge's relaxation energy. Light's energies are vertical ones, between the level and that band's edge. They're given where they lie in the gap and both charges keep the carrier on the defect, and don't show that it glows. A width is at half height, for a Gaussian. It takes one vibration along the line for all those in the cell, and so is narrower than they would give wherever soft and stiff ones both take part. A cross-section is for direct capture by many phonons alone, into one final structure, and is the coefficient over √(3kT/m), with the density-of-states mass. It leaves out capture through excited or hydrogen-like states, other vibrations, Auger capture and light, so a real one can be far larger. The carrier is taken to be in its band, though many oxides trap holes by themselves. A host's atom between the sites, with an empty site beside it, has sometimes just swung aside by about 1 Å, with its bonds whole. A small v is a vacancy.", "notes_with_values_in_HSE06_unless_they_name_another_method": ["Some of these results are doubtful; see the notes after them."], "band_gap_eV": {"HSE06": 5.59, "DD-r²SCAN": 6.65, "HISS": 6.62, "r²SCAN": 4.91}, "level_above_valence_band_eV": {"HSE06": 2.94, "DD-r²SCAN": 3.45, "HISS": 3.42, "r²SCAN": 2.4}, "distance_between_the_minima_u½Å": {"HSE06": 1.42, "DD-r²SCAN": 1.41, "HISS": 1.41, "r²SCAN": 1.93}, "longest_move_of_an_atom_Å": {"HSE06": 0.14, "DD-r²SCAN": 0.15, "HISS": 0.14, "r²SCAN": 0.22}, "part_of_each_relaxation_energy_from_ions_beyond_the_cell_eV": 0.2, "states": [{"charge": -1, "net_spin_μB": 1, "structure_in_HSE06": "One N lies between the sites, with 1 N at 1.51 Å and 4 Al at 1.76 to 2.19 Å. One N lies 0.89 Å from a 4-fold site of N, with 1 N at 1.36 Å and 4 Al at 1.81 to 2.27 Å. Those two atoms are 2.58 Å apart. Of the host's other atoms, these have drawn apart: N–Al from 1.89 to 2.72 Å and Al–N from 1.89 to 2.84 Å.", "relaxation_energy_eV": {"HSE06": 1.05, "DD-r²SCAN": 1.14, "HISS": 1.2, "r²SCAN": 0.86}, "phonon_energy_meV": {"HSE06": 63, "DD-r²SCAN": 66, "HISS": 68, "r²SCAN": 38}, "Huang_Rhys_factor": {"HSE06": 15.0, "DD-r²SCAN": 16.0, "HISS": 17.0, "r²SCAN": 19.0}}, {"charge": -2, "net_spin_μB": 0, "structure_in_HSE06": "One N lies between the sites, with 1 N at 1.51 Å and 4 Al at 1.76 to 2.11 Å. One N lies 0.90 Å from a 4-fold site of N, with 1 N at 1.49 Å and 4 Al at 1.76 to 2.11 Å. Those two atoms are 2.62 Å apart. Of the host's other atoms, these have drawn apart: N–Al from 1.89 to 2.75 Å and Al–N from 1.89 to 2.89 Å.", "relaxation_energy_eV": {"HSE06": 1.08, "DD-r²SCAN": 1.15, "HISS": 1.18, "r²SCAN": 1.2}, "phonon_energy_meV": {"HSE06": 60, "DD-r²SCAN": 63, "HISS": 64, "r²SCAN": 55}, "Huang_Rhys_factor": {"HSE06": 16.0, "DD-r²SCAN": 17.0, "HISS": 17.0, "r²SCAN": 20.0}}], "electron_capture": {"reaction": "N_i–N_i(-1) + e⁻ → N_i–N_i(-2)", "centre": "repulsive", "energy_released_eV": {"HSE06": 2.65, "DD-r²SCAN": 3.2, "HISS": 3.2, "r²SCAN": 2.51}, "Marcus's_barrier_eV": {"HSE06": 0.59, "DD-r²SCAN": 0.92, "HISS": 0.85, "r²SCAN": 0.54}, "emitted_light_eV": {"HSE06": 1.57, "DD-r²SCAN": 2.05, "HISS": 2.02, "r²SCAN": 1.31}, "its_width_at_0_K_eV": {"HSE06": 0.64, "DD-r²SCAN": 0.67, "HISS": 0.68, "r²SCAN": 0.6}, "absorbed_light_that_frees_the_carrier_eV": {"HSE06": 3.7, "DD-r²SCAN": 4.34, "HISS": 4.4, "r²SCAN": 3.37}, "direct_multiphonon_cross_section_at_300_K_cm²": {"HSE06": 1.8e-23, "DD-r²SCAN": "under 1e-24", "HISS": "under 1e-24", "r²SCAN": 2.2e-22}, "in_HSE06": {"coupling_eV_per_u½Å": 0.0054, "coupling_taken_at": "N_i–N_i(-2)", "Sommerfeld_factor_at_300_K": 0.0077, "coefficient_at_300_K_cm³_per_s": 3.7e-16, "cross_section_cm²": {"150 K": 2.1e-24, "450 K": 9.7e-23}, "its_activation_energy_near_300_K_eV": 0.1}}, "hole_capture": {"reaction": "N_i–N_i(-2) + h⁺ → N_i–N_i(-1)", "centre": "attractive", "energy_released_eV": {"HSE06": 2.94, "DD-r²SCAN": 3.45, "HISS": 3.42, "r²SCAN": 2.4}, "barrier_rests_on_an_extended_curve_in": "HSE06, DD-r²SCAN, HISS and r²SCAN", "Marcus's_barrier_eV": {"HSE06": 0.83, "DD-r²SCAN": 1.16, "HISS": 1.05, "r²SCAN": 0.46}, "emitted_light_eV": {"HSE06": 1.9, "DD-r²SCAN": 2.31, "HISS": 2.22, "r²SCAN": 1.54}, "its_width_at_0_K_eV": {"HSE06": 0.56, "DD-r²SCAN": 0.64, "HISS": 0.68, "r²SCAN": 0.46}, "absorbed_light_that_frees_the_carrier_eV": {"HSE06": 4.03, "DD-r²SCAN": 4.6, "HISS": 4.6, "r²SCAN": 3.59}, "doubts_on_the_cross_section": "An attractive centre often captures much faster through its hydrogen-like states.", "direct_multiphonon_cross_section_at_300_K_cm²": {"HSE06": 4.5e-22, "DD-r²SCAN": 1.9e-23, "HISS": 2.4e-22, "r²SCAN": 3.6e-21}, "its_range_among_the_hybrids_in_decades": 1.4, "in_HSE06": {"coupling_eV_per_u½Å": 0.0066, "coupling_taken_at": "N_i–N_i(-1)", "Sommerfeld_factor_at_300_K": 32.0, "coefficient_at_300_K_cm³_per_s": 4.2e-15, "cross_section_cm²": {"150 K": 3.3e-22, "450 K": 1.5e-21}, "its_activation_energy_near_300_K_eV": 0.05}}, "agreement_between_methods": {"the_level_lies": {"in the gap's upper half": "HSE06, DD-r²SCAN and HISS", "in the gap's lower half": "r²SCAN"}, "the_lower_barrier_on_the_curves_is": {"the electron's": "HSE06, DD-r²SCAN and r²SCAN", "neither, within 0.05 eV or both too high": "HISS"}, "the_electron's_capture_is": {"inverted": "HSE06, DD-r²SCAN, HISS and r²SCAN"}, "the_hole's_capture_is": {"inverted": "HSE06, DD-r²SCAN, HISS and r²SCAN"}, "range_of_λ_among_the_hybrids_as_percent_of_its_mean": 11}, "atoms_in_HSE06": {"orbital_that_takes_the_carrier": "By Löwdin's projections at x = 0.5 and one k-point, which can make like atoms differ, it has 48% on N2 (mostly p) and 25% on N3 (mostly p), and 2% on the half of the atoms that is furthest from the defect.", "bonds_and_near_distances_that_change_most_Å_from_-1_to_-2": ["Al7–N2 2.272 → 2.111", "N2–N3 1.363 → 1.493", "Al5–N2 2.144 → 2.022", "Al6–N1 2.194 → 2.109", "Al5–N3 1.886 → 1.807", "N6–Al5 1.869 → 1.941"], "columns": "atom | place at x = 0, in Å from the defect's middle | move to x = 1, in Å | moments at x = 0 and 1, in μB | Bader charges likewise", "nearest_atoms": ["N1 | -0.46 -0.29 -1.17 | -0.03 0.06 -0.03 | 0.00 0.00 | -1.64 -1.64", "N2 | 0.46 0.29 1.17 | 0.01 0.03 0.01 | 0.47 0.00 | -1.16 -1.65", "N3 | 1.33 0.90 0.31 | 0.09 0.04 -0.10 | 0.24 0.00 | -1.46 -1.71", "N4 | -1.27 -0.61 -2.40 | 0.00 -0.03 -0.03 | 0.00 0.00 | -1.71 -1.71", "Al1 | 0.98 0.65 -1.52 | 0.01 0.01 -0.01 | 0.01 0.00 | 2.48 2.48", "Al2 | -1.07 -0.57 0.73 | 0.04 0.05 0.01 | 0.04 0.00 | 2.49 2.50", "Al3 | -0.89 -2.22 -1.53 | 0.00 0.01 0.00 | 0.00 0.00 | 2.50 2.50", "Al4 | 0.63 0.45 3.17 | 0.01 0.00 -0.05 | 0.01 0.00 | 2.50 2.50", "Al5 | 2.47 -0.43 1.01 | -0.12 0.04 -0.01 | 0.04 0.00 | 2.49 2.50", "Al6 | -2.48 0.48 -1.55 | 0.03 -0.01 0.01 | 0.00 0.00 | 2.50 2.50", "Al7 | 0.81 2.53 1.00 | -0.04 -0.13 -0.01 | 0.03 0.00 | 2.49 2.50", "N5 | -1.02 -0.50 2.87 | 0.01 0.00 0.02 | 0.01 0.00 | -2.44 -2.44", "N6 | 3.94 0.49 0.32 | 0.01 -0.03 0.03 | 0.03 0.00 | -2.47 -2.48"]}, "curves_in_HSE06": {"columns": "x | Q in u½Å | the cell's energy in eV above its own minimum, of N_i–N_i(-1) | of N_i–N_i(-2). Brackets mark a point that the curve leaves out, as one charge's electrons are changing their state there or before it, and a dash one that wasn't obtained.", "points": ["-1.55 | -2.20 | 2.614 | 5.967", "-1.16 | -1.65 | 1.412 | 4.225", "-0.77 | -1.10 | 0.612 | 2.826", "-0.39 | -0.55 | 0.150 | 1.717", "0.00 | 0.00 | 0.000 | 0.882", "0.25 | 0.36 | 0.058 | 0.494", "0.50 | 0.71 | 0.228 | 0.219", "0.75 | 1.07 | 0.499 | 0.055", "1.00 | 1.42 | 0.850 | 0.000", "1.40 | 1.99 | (1.272) | 0.140", "1.83 | 2.60 | – | 0.601", "2.27 | 3.22 | – | 1.403", "2.72 | 3.87 | – | 2.605"]}, "host_crystal": {"primitive_cell_Å": ["3.1071 0.0000 0.0000", "-1.5536 2.6908 0.0000", "0.0000 0.0000 4.9789"], "supercell_matrix": [[-4, 0, 0], [1, -2, 2], [2, 5, 0]], "nearest_image_Å": 12.4, "means_over_directions_in_r²SCAN": {"optical_permittivity": 4.24, "static_permittivity": 8.23, "mean_longitudinal_optical_phonon_meV": 113}, "masses_of_one_band_and_valley_in_HSE06": {"electron": {"density_of_states": 0.3, "harmonic_mean": 0.3}, "hole": {"density_of_states": 1.6, "harmonic_mean": 0.64}}}, "notes_on_the_results": {"notes_with_values_in_HSE06_unless_they_name_another_method": ["This N_i–N_i(-1) lies 0.49 eV above the lowest that was found at that charge, and so is metastable. The level between the two charges' lowest states is at 3.44 eV from the valence band's edge."]}, "run_times": ["HSE06 relaxation and search for lower electronic states in our DFT code, 4 runs (162 atoms): 18 to 31 s each on one H100.", "HSE06 in our DFT code: both charges' relaxations, the points of both curves, and the searches for lower electronic states (162 atoms): 131 s on one H100.", "HSE06 relaxation of the perfect supercell, and band edges in the primitive cell, in our DFT code (160 atoms): 16 s on one H200.", "HSE06 electron–phonon couplings with the band edges in our DFT code (162 atoms): 93 s on one H100.", "DD-r²SCAN in our DFT code: both charges' relaxations, the points of both curves, and the searches for lower electronic states (162 atoms): 146 s on one H100.", "DD-r²SCAN relaxation of the perfect supercell, and band edges in the primitive cell, in our DFT code (160 atoms): 17 s on one H200.", "HISS in our DFT code: both charges' relaxations, the points of both curves, and the searches for lower electronic states (162 atoms): 197 s on one H100.", "HISS relaxation of the perfect supercell, and band edges in the primitive cell, in our DFT code (160 atoms): 34 s on one H200.", "r²SCAN in our DFT code: both charges' relaxations, the points of both curves, and the searches for lower electronic states (162 atoms): 793 s on 32 vCPUs (AMD EPYC 9755).", "r²SCAN relaxation of the perfect supercell, and band edges in the primitive cell, in our DFT code (160 atoms): 12 s on one H200."]}